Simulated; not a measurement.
{"molecule": "Ge(OAc)2", "what": "The cross section and rate for the ionisation of bis(acetato)germanium by electrons, with its polarisability, in the gas", "formula": "C4H6GeO4", "ligands": {"OAc": "acetato"}, "about": "Each species is calculated as one molecule in vacuum, in its lowest form found. Molecules are chosen to fill series, and some have never been made.", "series": ["The ions of M(OAc)2, in the gas", "The ions of GeX2, in the gas"], "method": {"structure": "The lowest form found of the neutral, a singlet, from starts that the learned potential OrbMol-v2 proposed. It was relaxed in ωB97X-D3(BJ), in PySCF.", "cross_section": "The binary-encounter-Bethe (BEB) model of Kim and Rudd (Phys. Rev. A 50, 3954), a formula with no fitted constant, on the binding and kinetic energies of Hartree–Fock orbitals from PySCF 2.15.1. Those are in def2-TZVP. The level with the largest share (94%) of the orbital that ωB97X-D3(BJ)'s ion lacks is moved to ωB97M-V's vertical ionisation energy, as is any that lies above that, and the others keep Hartree–Fock's energies, which are often too deep. The rates depend strongly on those levels, so they're rougher than the peak. It's the total over all the ions that a collision gives, but leaves out excitation followed by autoionisation. Orbitals of like energies are listed together. Atoms beyond Ne have that basis uncontracted, and SBKJC core potentials, after Huo and Kim (Chem. Phys. Lett. 319, 576). Ionisation from those cores is left out.", "on_G₀W₀'s_levels": "The same sum, on ωB97X-D3(BJ)'s orbitals in that basis, with their binding energies from PySCF's G₀W₀ (density-fitted, by analytic continuation), and with no level moved. Each estimates a band of the photoelectron spectrum, without spin–orbit coupling, though beyond about 20 eV a real band often breaks up into satellites. Levels that DFT puts deeper than 40 eV only keep DFT's energies, and are marked so. A level's make-up is Löwdin's, in the free atoms' orbitals.", "dipole_and_polarisability": "ωB97M-V without its VV10 term, in PySCF, with all electrons in x2c-TZVPPall and diffuse functions. The polarisability is the electronic part alone, from the dipole in small static fields."}, "checks_against_measurements": ["On 13 measured peak cross sections of main-group molecules (etchants, CO2 and halides of Si, Ga, Ge and Sn), BEB on Hartree–Fock's levels is off by a mean of 1.54 Å² (20.6%), and it misses the limits that were set beforehand (20% in values, 50% in their differences, and 85% of those with the right sign). Its mean signed error is -9.8%, and its largest is 3.71 Å². Its differences between related molecules are 38% off, and 10 of the 11 that are clearly not zero have the right sign. On those 13, BEB on G₀W₀'s levels is off by 22.7%, and misses the limits too. On 7 more (alcohols, oxides of nitrogen and C2H2), which are too few to judge, the two are off by 12.5% and 20.6%, or 16.1% and 19.5% with a rough value for SiMe4.", "The rates, and the cross sections away from the peak, aren't checked.", "On 240 measured photoelectron bands up to 20 eV, of 50 small closed-shell molecules with no metal (matched in order), G₀W₀ is off by a mean of 0.24 eV (1.6%) and at most 1.0 eV, which passes the limit of 3% that was set beforehand. On 58 measured first bands of closed shells, many with heavy atoms, G₀W₀ is off by a mean of 0.15 eV (1.3%) and at most 0.5 eV, which passes the limit of 3% that was set beforehand. Radicals' aren't checked.", "On 16 measured polarisabilities (of hydrides, halides, three metallocenes and OsO4), ωB97M-V is off by a mean of 0.31 Å³ (3.6%), which passes the limit of 6% that was set beforehand, as do its trends. It had no case like this one, so this counts as unchecked."], "vertical_ionisation_energy_eV": {"ωB97M-V": 9.43, "PBE0-D3(BJ)": 9.22, "r²SCAN-D4": 9.04, "B2GP-PLYP-D3(BJ)": 9.36}, "Hartree–Fock_orbitals_[binding_eV,kinetic_eV,electrons]": [[10.0, 32.9, 2, "moved to the ionisation energy"], [13.0, 62.0, 8], [13.6, 58.9, 2], [15.2, 36.1, 4], [15.7, 33.9, 4], [16.1, 36.1, 2], [17.5, 38.0, 2], [17.9, 40.9, 2], [18.5, 51.5, 4], [19.0, 49.4, 2], [19.4, 56.2, 2], [21.0, 60.6, 2], [21.8, 47.2, 2], [27.9, 38.4, 4], [36.2, 77.2, 4], [39.8, 66.2, 4], [308.1, 436.0, 8], [559.6, 794.4, 8]], "BEB_cross_section_Å²": {"10 eV": 0.0833, "12 eV": 0.391, "15 eV": 1.25, "20 eV": 4.05, "30 eV": 9.31, "50 eV": 14.3, "70 eV": 15.9, "100 eV": 16.1, "200 eV": 13.5, "500 eV": 8.25, "1000 eV": 5.09}, "its_peak": {"eV": 88, "Å²": 16.2}, "BEB_rate_coefficient_for_Maxwellian_electrons_m³_per_s": {"kT = 2 eV": {"value": 2.4e-16, "with_the_methods'_highest_and_lowest_ionisation_energies": [2.4e-16, 2.9e-16]}, "kT = 3 eV": {"value": 2.1e-15, "with_the_methods'_highest_and_lowest_ionisation_energies": [2.1e-15, 2.3e-15]}, "kT = 5 eV": {"value": 1.5e-14, "with_the_methods'_highest_and_lowest_ionisation_energies": [1.5e-14, 1.6e-14]}, "kT = 10 eV": {"value": 9.1e-14, "with_the_methods'_highest_and_lowest_ionisation_energies": [9.1e-14, 9.3e-14]}}, "on_G₀W₀'s_levels": {"G₀W₀_levels_[binding_eV,kinetic_eV,electrons,make-up]": [[9.6, 39.4, 2, "36% O 2p, 29% Ge 4s"], [11.3, 65.6, 4, "92% O 2p"], [11.5, 63.7, 4, "96% O 2p"], [12.2, 58.2, 2, "70% O 2p"], [14.1, 38.5, 4, "42% C 2p, 29% O 2p"], [14.6, 37.7, 2, "45% C 2p, 29% H 1s"], [14.9, 34.3, 4, "48% C 2p, 21% H 1s"], [16.1, 38.0, 2, "51% C 2p, 32% O 2p"], [16.4, 51.4, 4, "49% O 2p, 30% C 2p"], [16.5, 40.5, 2, "44% O 2p, 41% C 2p"], [16.9, 60.9, 2, "62% O 2p, 23% O 2s"], [17.0, 48.9, 2, "51% O 2p, 25% C 2p"], [18.6, 58.3, 2, "37% O 2p"], [19.5, 42.2, 2, "37% O 2p"], [24.5, 39.0, 4, "48% C 2s, 23% H 1s"], [30.4, 78.5, 4, "68% O 2s, 27% C 2p"], [33.6, 66.3, 4, "52% O 2s, 24% C 2s"], [281.8, 435.5, 8, "99% C 1s", "DFT's"], [523.2, 793.8, 8, "100% O 1s", "DFT's"]], "BEB_cross_section_Å²": {"10 eV": 0.0524, "12 eV": 0.458, "15 eV": 1.86, "20 eV": 5.57, "30 eV": 11.5, "50 eV": 17.0, "70 eV": 18.6, "100 eV": 18.6, "200 eV": 15.4, "500 eV": 9.34, "1000 eV": 5.74}, "its_peak": {"eV": 84, "Å²": 18.8}, "BEB_rate_coefficient_for_Maxwellian_electrons_m³_per_s": {"kT = 2 eV": 3.1e-16, "kT = 3 eV": 2.8e-15, "kT = 5 eV": 2e-14, "kT = 10 eV": 1.1e-13}, "agreement": "Its first level, at 9.58 eV, is 2% above ωB97M-V's vertical ionisation energy. Its peak is 16% above that on Hartree–Fock's levels, and its rate at kT = 3 eV is 35% above theirs."}, "in_ωB97M-V": {"dipole_moment_D": 1.62, "mean_polarisability_Å³": 13.5}, "atoms_in_ωB97X-D3(BJ)_Å": "Ge 0.000 0.000 0.000; O 1.254 1.110 -1.023; C 0.412 2.067 -1.254; C 0.883 3.289 -1.985; O -0.761 1.913 -0.851; H 1.770 3.698 -1.481; H 0.085 4.039 -2.034; H 1.185 2.997 -3.002; O 1.098 -1.720 -0.900; C 0.161 -1.735 -1.726; C 0.042 -2.750 -2.824; O -0.747 -0.817 -1.620; H -0.959 -3.205 -2.798; H 0.819 -3.517 -2.724; H 0.147 -2.236 -3.792", "run_times": ["ωB97X-D3(BJ) relaxations of a neutral species, with its vibrations, and its single points in four functionals and with spin–orbit coupling, and its ions at that structure, its Hartree–Fock orbitals and its dipole in small fields, in PySCF (15 atoms): 1,071 s on 8 vCPUs (AMD EPYC).", "ωB97X-D3(BJ) single points of a neutral and its cation, with the neutral's Hartree–Fock orbitals and G0W0 levels, in PySCF (15 atoms): 111 s on 8 vCPUs (AMD EPYC)."]}